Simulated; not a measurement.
{"material": "VPd₂ on 4H-SiC(000-1)", "family": "contacts to silicon carbide", "design": {"semiconductor": "4H-SiC", "face": "(000-1)", "contact": "VPd2"}, "name": "VPd₂ on 4H-SiC(000-1)", "semiconductor": "4H-SiC", "semiconductor_face": "(000-1)", "contact": "VPd2", "contact_structure": "relaxed from COD 1523676", "contact_space_group": "Immm", "spin": "none, so any magnetic order is left out", "terminating_element": null, "segregated_element": null, "method": "Periodic cells of alternating semiconductor and contact, each with two interfaces and its own orientation of the contact, which takes the strain. The learned potential PET-MAD chose each cell's endings and arrangement. Our DFT code then relaxed all but the semiconductor's middle in r²SCAN (PAW, 480 eV). A barrier joins r²SCAN's Fermi level to the bulk's HSE06 band edges through the electrostatic potential in that middle, with spin–orbit coupling in the valence edge. It is the named face's, and the interface energy is the mean of that face's and the opposite one's. The interface energy is against the bulk semiconductor and the strained contact, whose strain energy is the learned potential's, at the chemical potentials given, which are in the middle of any range that is left free, and against the pure element for any added atoms. That with no reservoir has each cell at the potentials that favour it least, of those that the two crystals allow. A relaxation has settled once its forces are under 0.12 eV/Å and the next step promises under 0.03 eV, or once they are under 0.35 eV/Å and two steps have gained under 0.03 eV.", "check_against_measurements": {"summary": "This method failed its comparison with measurements on such contacts. Against 8 published barriers of cleanly laid or reacted contacts on bare 6H-SiC, it was 0.39 eV off (root mean square), and 0.18 eV too high on average. Seven more, on oxygen-covered 3C-SiC, were 0.71 eV too low. Over all 15, the difference between two contacts was 0.51 eV off, which is worse than the 0.41 eV of predicting none, and had the right sign in only 12 of 23 pairs that differ by 0.2 eV or more. Most compounds, and interface energies, are unchecked. The calculated gaps are 0.11 to 0.14 eV under the measured ones in Hara's thesis (Kyoto University). So these values are this method's, and aren't known to be a real contact's.", "properties": {}}, "notes": ["on this polar face the barrier is rough, as the potential's slope in the semiconductor's middle is followed in a straight line to the face", "every interface is clean and at 0 K; the search lets the outer 3 to 4 Å of each crystal mix, which for a reactive metal can take up most or all of the contact, as that may be only 11 Å thick", "the search is short and can miss the lowest arrangement, and the barriers have no image lowering or band bending", "the k-mesh is shifted to leave out the zone's centre, so states at a band's very edge aren't sampled; a negative barrier means that the Fermi level lies in the band, and its size is rough", "VASP supplied the band edges' small steps from the k-mesh to the true extrema, and the spin–orbit shift", "the search could add or remove outer atoms, so the element that meets the contact needn't be the one that usually ends this face"], "caution": "Some of these results are doubtful; see the notes after them.", "electron_barrier_eV": 1.29, "hole_barrier_eV": 1.84, "hse06_band_gap_eV": 3.14, "interface_energy_J_per_m2": 1.17, "interface_energy_with_no_reservoir_J_per_m2": 1.77, "values_are": "means over the cells", "cells_without_a_result": 0, "barrier_standard_error_eV": 0.14, "barrier_standard_error_is": "from the 0.27 eV by which such a contact's cells usually scatter", "chemical_potentials_against_the_elements_eV": {"Si": -0.36, "C": -0.36, "V": -0.42, "Pd": -0.21}, "cells": [{"contact_face": "(001)", "contact_strains_percent": [-2.0, -4.9], "area_angstrom2": 57.4, "formula": "C63Pd48Si72V18", "electron_barrier_eV": 1.2, "hole_barrier_eV": 1.94, "interface_energy_J_per_m2": 0.98, "rough_electron_barrier_at_the_opposite_face_eV": 1.1, "k_mesh": [6, 4, 1], "largest_force_eV_per_angstrom": 0.083, "relaxation_settled": true, "thickest_mixed_layer_angstrom": 1.2, "contact_atoms": 66, "contact_atoms_over_3.6_angstrom_from_the_semiconductors": 45, "structure_from_the_learned_potential": {"lattice_angstrom": [[4.614, 2.664, 0.0], [-7.689, 7.991, 0.0], [-1.053, -1.29, 41.842]], "species": ["V", "V", "V", "V", "V", "V", "Pd", "Pd", "Pd", "Pd", "Pd", "Pd", "Si", "Si", "Pd", "Pd", "Pd", "Pd", "Pd", "Si", "Si", "Si", "Si", "Si", "Si", "Si", "C", "C", "C", "C", "C", "C", "C", "Si", "Si", "Si", "Si", "Si", "Si", "Si", "C", "C", "C", "C", "C", "C", "C", "Si", "Si", "Si", "Si", "Si", "Si", "Si", "C", "C", "C", "C", "C", "C", "C", "Si", "Si", "Si", "Si", "Si", "Si", "Si", "C", "C", "C", "C", "C", "C", "C", "Si", "Si", "Si", "Si", "Si", "Si", "Si", "C", "C", "C", "C", "C", "C", "C", "Si", "Si", "Si", "Si", "Si", "Si", "Si", "C", "C", "C", "C", "C", "C", "C", "Si", "Si", "Si", "Si", "Si", "Si", "Si", "C", "C", "C", "C", "C", "C", "C", "Si", "Si", "Si", "Si", "Si", "Si", "Si", "C", "C", "C", "C", "C", "C", "C", "Si", "Si", "Si", "Si", "Si", "Si", "Si", "C", "C", "C", "C", "C", "C", "C", "Si", "Si", "Si", "Si", "Si", "Si", "Si", "Pd", "Pd", "Pd", "Pd", "Pd", "Pd", "Pd", "Pd", "Pd", "Pd", "Pd", "Pd", "Pd", "V", "V", "V", "V", "V", "V", "Pd", "Pd", "Pd", "Pd", "Pd", "Pd", "Pd", "Pd", "Pd", "Pd", "Pd", "Pd", "V", "V", "V", "V", "V", "V", "Pd", "Pd", "Pd", "Pd", "Pd", "Pd", "Pd", "Pd", "Pd", "Pd", "Pd", "Pd"], "cartesian_positions_angstrom": [[-1.31, 7.111, -15.95], [-3.595, 5.744, -15.957], [-1.995, 2.874, -15.426], [-5.553, 9.02, -15.928], [-3.18, 10.375, -15.91], [0.275, 4.26, -15.23], [2.451, 3.077, -14.438], [-5.619, 6.663, -14.575], [-3.384, 8.059, -14.577], [0.143, 1.764, -14.166], [-1.841, 5.419, -13.952], [0.48, 6.71, -13.888], [-1.856, 3.138, -13.024], [-1.644, 7.627, -12.812], [-2.73, 9.909, -12.624], [-5.289, 8.955, -12.572], [0.352, 4.169, -12.51], [-3.896, 6.448, -12.37], [3.022, 3.664, -12.003], [-4.608, 8.006, -10.457], [0.009, 5.319, -10.431], [-1.543, 7.984, -10.432], [1.554, 2.645, -10.391], [-3.046, 10.623, -10.377], [-3.097, 5.385, -10.418], [-1.543, 2.698, -10.356], [-3.089, 3.589, -9.82], [-4.647, 6.23, -9.762], [-1.522, 6.2, -9.8], [-6.152, 8.877, -9.762], [-3.075, 8.855, -9.758], [0.011, 3.543, -9.778], [3.09, 3.551, -9.71], [-1.534, 6.214, -7.89], [-3.082, 3.566, -7.891], [-3.076, 8.872, -7.867], [-4.622, 6.224, -7.869], [-6.147, 8.88, -7.858], [0.007, 3.554, -7.861], [3.083, 3.556, -7.837], [-0.003, 7.106, -7.266], [-1.537, 4.44, -7.27], [-3.074, 7.096, -7.259], [1.538, 4.453, -7.262], [-6.157, 7.106, -7.248], [-4.611, 9.767, -7.246], [0.007, 1.782, -7.244], [0.004, 1.78, -5.345], [-6.152, 7.105, -5.349], [-4.611, 9.766, -5.347], [-0.0, 7.105, -5.359], [-3.074, 7.101, -5.356], [1.538, 4.448, -5.353], [-1.539, 4.442, -5.359], [1.539, 0.89, -4.721], [-4.613, 6.215, -4.726], [-3.074, 8.876, -4.723], [-3.075, 3.556, -4.727], [-1.536, 6.215, -4.727], [3.076, 3.554, -4.726], [0.0, 3.557, -4.727], [1.538, 0.888, -2.832], [-4.614, 6.215, -2.832], [-3.076, 8.879, -2.832], [-3.076, 3.552, -2.832], [-1.538, 6.215, -2.832], [3.076, 3.552, -2.832], [0.0, 3.552, -2.832], [-4.614, 7.991, -2.209], [-3.076, 5.327, -2.209], [-1.538, 7.991, -2.209], [-1.538, 2.664, -2.209], [0.0, 5.327, -2.209], [0.0, 0.0, -2.209], [1.538, 2.664, -2.209], [-4.614, 7.991, -0.315], [-3.076, 5.327, -0.315], [-1.538, 7.991, -0.315], [-1.538, 2.664, -0.315], [0.0, 5.327, -0.315], [0.0, 0.0, -0.315], [1.538, 2.664, -0.315], [1.538, 0.888, 0.315], [-4.614, 6.215, 0.315], [-3.076, 8.879, 0.315], [-3.076, 3.552, 0.315], [-1.538, 6.215, 0.315], [3.076, 3.552, 0.315], [0.0, 3.552, 0.315], [1.538, 0.888, 2.203], [-4.614, 6.215, 2.203], [-3.076, 8.879, 2.203], [-3.076, 3.552, 2.203], [-1.538, 6.215, 2.203], [3.076, 3.552, 2.203], [0.0, 3.552, 2.203], [0.0, 1.776, 2.826], [-6.152, 7.103, 2.826], [-4.614, 9.767, 2.826], [0.0, 7.103, 2.826], [-3.076, 7.103, 2.826], [1.538, 4.44, 2.826], [-1.538, 4.44, 2.826], [0.001, 1.775, 4.719], [-6.152, 7.102, 4.719], [-4.614, 9.768, 4.719], [0.001, 7.103, 4.72], [-3.075, 7.104, 4.719], [1.539, 4.439, 4.72], [-1.538, 4.439, 4.718], [1.538, 0.884, 5.354], [-4.612, 6.216, 5.355], [-3.078, 8.88, 5.354], [-3.075, 3.551, 5.357], [-1.538, 6.213, 5.353], [3.078, 3.553, 5.356], [-0.001, 3.551, 5.354], [-1.539, 6.21, 7.234], [-0.003, 3.548, 7.236], [-6.152, 8.871, 7.236], [-3.082, 8.879, 7.236], [-3.073, 3.55, 7.24], [-4.612, 6.214, 7.239], [3.079, 3.549, 7.24], [-1.543, 7.988, 7.843], [1.536, 2.658, 7.847], [0.005, 5.326, 7.869], [0.002, -0.004, 7.883], [-3.076, 5.321, 7.884], [-1.54, 2.661, 7.886], [-4.615, 7.988, 7.882], [-1.543, 7.99, 9.717], [1.54, 2.655, 9.722], [0.007, 5.326, 9.754], [-3.08, 5.33, 9.78], [-1.534, 2.654, 9.784], [-7.685, 7.986, 9.783], [-4.614, 7.992, 9.781], [-1.526, 6.216, 10.362], [0.01, 3.554, 10.37], [3.066, 3.536, 10.384], [-4.631, 6.207, 10.375], [-3.07, 8.871, 10.401], [1.54, 0.893, 10.404], [-3.077, 3.548, 10.439], [0.21, 3.505, 12.236], [-1.457, 6.412, 12.226], [2.802, 3.309, 12.252], [-4.963, 6.08, 12.239], [1.59, 1.202, 12.282], [-2.786, 8.762, 12.28], [-3.06, 3.566, 12.328], [-1.424, 4.5, 13.612], [-0.284, 1.722, 13.581], [-3.259, 6.865, 13.548], [-4.297, 9.567, 13.913], [-6.164, 7.472, 13.878], [0.075, 7.037, 13.939], [1.529, 4.532, 13.926], [1.222, 2.24, 15.795], [-2.08, 7.954, 15.733], [-2.685, 3.758, 16.083], [3.502, 3.595, 15.938], [-4.376, 6.584, 15.877], [-0.39, 5.095, 16.107], [-6.579, 7.754, 16.712], [-4.288, 9.1, 16.731], [1.62, 4.18, 17.511], [-0.184, 7.318, 17.452], [-0.638, 2.854, 17.558], [-2.474, 6.019, 17.526], [3.856, 3.0, 18.595], [-2.756, 3.81, 18.842], [-4.679, 7.124, 18.462], [1.552, 1.67, 18.558], [-0.447, 5.146, 18.866], [-2.369, 8.463, 18.418], [-0.577, 2.698, 20.12], [-2.607, 6.21, 20.288], [-4.141, 8.866, 20.496], [1.729, 4.029, 20.113], [-0.302, 7.544, 20.285], [-6.45, 7.534, 20.494], [-0.413, 5.068, 21.428], [-2.188, 8.14, 22.022], [3.723, 3.226, 21.592], [-2.724, 3.74, 21.415], [-4.497, 6.811, 22.025], [1.419, 1.894, 21.605], [-0.68, 2.854, 22.823], [-2.333, 5.728, 23.086], [-4.333, 9.202, 23.258], [1.633, 4.189, 22.829], [-0.019, 7.053, 23.087], [-6.644, 7.861, 23.246], [-0.268, 4.786, 24.777], [-2.146, 8.091, 24.582], [3.54, 3.557, 24.892], [-2.552, 3.457, 24.776], [-4.463, 6.766, 24.589], [1.22, 2.216, 24.78]]}, "structure_relaxed_in_r2scan": {"lattice_angstrom": [[4.614, 2.664, 0.0], [-7.689, 7.991, 0.0], [-1.027, -1.355, 41.74]], "species": ["V", "V", "V", "V", "V", "V", "Pd", "Pd", "Pd", "Pd", "Pd", "Pd", "Si", "Si", "Pd", "Pd", "Pd", "Pd", "Pd", "Si", "Si", "Si", "Si", "Si", "Si", "Si", "C", "C", "C", "C", "C", "C", "C", "Si", "Si", "Si", "Si", "Si", "Si", "Si", "C", "C", "C", "C", "C", "C", "C", "Si", "Si", "Si", "Si", "Si", "Si", "Si", "C", "C", "C", "C", "C", "C", "C", "Si", "Si", "Si", "Si", "Si", "Si", "Si", "C", "C", "C", "C", "C", "C", "C", "Si", "Si", "Si", "Si", "Si", "Si", "Si", "C", "C", "C", "C", "C", "C", "C", "Si", "Si", "Si", "Si", "Si", "Si", "Si", "C", "C", "C", "C", "C", "C", "C", "Si", "Si", "Si", "Si", "Si", "Si", "Si", "C", "C", "C", "C", "C", "C", "C", "Si", "Si", "Si", "Si", "Si", "Si", "Si", "C", "C", "C", "C", "C", "C", "C", "Si", "Si", "Si", "Si", "Si", "Si", "Si", "C", "C", "C", "C", "C", "C", "C", "Si", "Si", "Si", "Si", "Si", "Si", "Si", "Pd", "Pd", "Pd", "Pd", "Pd", "Pd", "Pd", "Pd", "Pd", "Pd", "Pd", "Pd", "Pd", "V", "V", "V", "V", "V", "V", "Pd", "Pd", "Pd", "Pd", "Pd", "Pd", "Pd", "Pd", "Pd", "Pd", "Pd", "Pd", "V", "V", "V", "V", "V", "V", "Pd", "Pd", "Pd", "Pd", "Pd", "Pd", "Pd", "Pd", "Pd", "Pd", "Pd", "Pd"], "cartesian_positions_angstrom": [[-1.402, 7.255, -15.821], [-3.652, 5.87, -15.796], [-1.954, 2.84, -15.574], [-5.582, 9.062, -15.972], [-3.176, 10.439, -15.951], [0.318, 4.241, -15.172], [2.52, 3.073, -14.42], [-5.696, 6.826, -14.525], [-3.476, 8.248, -14.541], [0.198, 1.778, -14.222], [-1.799, 5.385, -13.922], [0.529, 6.649, -13.835], [-1.86, 3.073, -13.177], [-1.598, 7.65, -12.89], [-2.782, 9.962, -12.566], [-5.329, 8.976, -12.523], [0.305, 4.076, -12.518], [-3.852, 6.468, -12.438], [2.979, 3.731, -11.976], [-4.609, 7.991, -10.454], [0.007, 5.304, -10.46], [-1.546, 7.964, -10.458], [1.542, 2.623, -10.373], [-3.042, 10.609, -10.351], [-3.098, 5.381, -10.455], [-1.544, 2.687, -10.33], [-3.092, 3.582, -9.828], [-4.65, 6.214, -9.77], [-1.521, 6.188, -9.813], [-6.151, 8.864, -9.734], [-3.072, 8.832, -9.75], [0.011, 3.536, -9.762], [3.09, 3.529, -9.702], [-1.533, 6.203, -7.907], [-3.085, 3.563, -7.901], [-3.07, 8.858, -7.869], [-4.622, 6.213, -7.882], [-6.144, 8.872, -7.848], [0.007, 3.547, -7.859], [3.084, 3.545, -7.833], [-0.004, 7.098, -7.264], [-1.538, 4.434, -7.265], [-3.071, 7.083, -7.257], [1.539, 4.447, -7.256], [-6.153, 7.096, -7.239], [-4.605, 9.757, -7.235], [0.007, 1.775, -7.233], [0.004, 1.775, -5.341], [-6.15, 7.098, -5.347], [-4.608, 9.761, -5.343], [-0.001, 7.1, -5.361], [-3.073, 7.094, -5.359], [1.538, 4.444, -5.352], [-1.539, 4.438, -5.36], [1.54, 0.885, -4.717], [-4.611, 6.21, -4.724], [-3.073, 8.871, -4.72], [-3.075, 3.553, -4.725], [-1.536, 6.211, -4.725], [3.076, 3.55, -4.722], [0.001, 3.553, -4.724], [1.538, 0.888, -2.832], [-4.614, 6.215, -2.832], [-3.076, 8.879, -2.832], [-3.076, 3.552, -2.832], [-1.538, 6.215, -2.832], [3.076, 3.552, -2.832], [0.0, 3.552, -2.832], [-4.614, 7.991, -2.209], [-3.076, 5.327, -2.209], [-1.538, 7.991, -2.209], [-1.538, 2.664, -2.209], [0.0, 5.327, -2.209], [0.0, 0.0, -2.209], [1.538, 2.664, -2.209], [-4.614, 7.991, -0.315], [-3.076, 5.327, -0.315], [-1.538, 7.991, -0.315], [-1.538, 2.664, -0.315], [0.0, 5.327, -0.315], [0.0, 0.0, -0.315], [1.538, 2.664, -0.315], [1.538, 0.888, 0.315], [-4.614, 6.215, 0.315], [-3.076, 8.879, 0.315], [-3.076, 3.552, 0.315], [-1.538, 6.215, 0.315], [3.076, 3.552, 0.315], [0.0, 3.552, 0.315], [1.538, 0.888, 2.203], [-4.614, 6.215, 2.203], [-3.076, 8.879, 2.203], [-3.076, 3.552, 2.203], [-1.538, 6.215, 2.203], [3.076, 3.552, 2.203], [0.0, 3.552, 2.203], [0.0, 1.776, 2.826], [-6.152, 7.103, 2.826], [-4.614, 9.767, 2.826], [0.0, 7.103, 2.826], [-3.076, 7.103, 2.826], [1.538, 4.44, 2.826], [-1.538, 4.44, 2.826], [0.0, 1.775, 4.722], [-6.15, 7.102, 4.722], [-4.614, 9.767, 4.722], [0.001, 7.102, 4.724], [-3.076, 7.104, 4.722], [1.539, 4.44, 4.724], [-1.537, 4.438, 4.721], [1.538, 0.885, 5.353], [-4.61, 6.215, 5.355], [-3.077, 8.881, 5.352], [-3.074, 3.553, 5.356], [-1.539, 6.212, 5.353], [3.078, 3.553, 5.355], [-0.001, 3.551, 5.354], [-1.538, 6.21, 7.241], [-0.003, 3.551, 7.242], [-6.15, 8.871, 7.241], [-3.081, 8.882, 7.241], [-3.072, 3.551, 7.246], [-4.61, 6.216, 7.245], [3.08, 3.552, 7.246], [-1.542, 7.99, 7.84], [1.537, 2.658, 7.842], [0.006, 5.328, 7.867], [0.002, -0.001, 7.88], [-3.076, 5.322, 7.883], [-1.54, 2.664, 7.886], [-4.612, 7.99, 7.881], [-1.54, 7.994, 9.716], [1.542, 2.657, 9.718], [0.006, 5.328, 9.76], [-3.076, 5.331, 9.789], [-1.532, 2.658, 9.791], [-7.685, 7.988, 9.788], [-4.612, 7.992, 9.788], [-1.523, 6.224, 10.363], [0.018, 3.556, 10.366], [3.064, 3.537, 10.382], [-4.63, 6.207, 10.379], [-3.066, 8.875, 10.401], [1.542, 0.896, 10.403], [-3.076, 3.549, 10.447], [0.203, 3.501, 12.231], [-1.476, 6.412, 12.225], [2.812, 3.324, 12.251], [-4.943, 6.087, 12.246], [1.578, 1.197, 12.279], [-2.788, 8.755, 12.277], [-3.048, 3.563, 12.34], [-1.4, 4.517, 13.614], [-0.268, 1.715, 13.584], [-3.262, 6.892, 13.571], [-4.343, 9.566, 13.9], [-6.188, 7.432, 13.895], [0.066, 7.05, 13.927], [1.535, 4.513, 13.926], [1.254, 2.218, 15.778], [-2.059, 7.95, 15.757], [-2.705, 3.753, 16.072], [3.531, 3.567, 15.904], [-4.365, 6.584, 15.882], [-0.399, 5.087, 16.103], [-6.555, 7.719, 16.725], [-4.274, 9.093, 16.732], [1.629, 4.153, 17.464], [-0.19, 7.311, 17.451], [-0.637, 2.823, 17.556], [-2.484, 6.017, 17.557], [3.849, 3.004, 18.542], [-2.737, 3.764, 18.82], [-4.668, 7.118, 18.504], [1.541, 1.676, 18.503], [-0.43, 5.098, 18.843], [-2.359, 8.449, 18.468], [-0.565, 2.668, 20.143], [-2.588, 6.167, 20.233], [-4.225, 9.007, 20.483], [1.743, 3.997, 20.135], [-0.284, 7.504, 20.224], [-6.533, 7.676, 20.478], [-0.404, 5.072, 21.372], [-2.196, 8.144, 21.885], [3.688, 3.299, 21.746], [-2.735, 3.734, 21.358], [-4.498, 6.822, 21.889], [1.376, 1.958, 21.752], [-0.757, 2.995, 22.866], [-2.328, 5.716, 23.013], [-4.297, 9.139, 23.216], [1.559, 4.317, 22.887], [-0.012, 7.04, 23.024], [-6.608, 7.793, 23.195], [-0.326, 4.887, 24.856], [-2.116, 8.045, 24.5], [3.574, 3.521, 24.715], [-2.598, 3.554, 24.854], [-4.443, 6.725, 24.5], [1.247, 2.161, 24.658]]}}, {"contact_face": "(001)", "contact_strains_percent": [1.9, -2.0], "area_angstrom2": 41.0, "formula": "C40Pd31Si45V12", "electron_barrier_eV": 1.36, "hole_barrier_eV": 1.77, "interface_energy_J_per_m2": 1.2, "rough_electron_barrier_at_the_opposite_face_eV": 1.48, "k_mesh": [6, 4, 1], "largest_force_eV_per_angstrom": 0.111, "relaxation_settled": true, "thickest_mixed_layer_angstrom": 0.0, "contact_atoms": 43, "contact_atoms_over_3.6_angstrom_from_the_semiconductors": 30, "structure_from_the_learned_potential": {"lattice_angstrom": [[4.614, 2.664, 0.0], [-6.152, 5.327, 0.0], [0.628, -2.38, 37.246]], "species": ["V", "V", "V", "V", "Pd", "Pd", "Pd", "Pd", "Pd", "Pd", "Si", "Si", "Si", "Si", "Si", "C", "C", "C", "C", "C", "Si", "Si", "Si", "Si", "Si", "C", "C", "C", "C", "C", "Si", "Si", "Si", "Si", "Si", "C", "C", "C", "C", "C", "Si", "Si", "Si", "Si", "Si", "C", "C", "C", "C", "C", "Si", "Si", "Si", "Si", "Si", "C", "C", "C", "C", "C", "Si", "Si", "Si", "Si", "Si", "C", "C", "C", "C", "C", "Si", "Si", "Si", "Si", "Si", "C", "C", "C", "C", "C", "Si", "Si", "Si", "Si", "Si", "C", "C", "C", "C", "C", "Si", "Si", "Si", "Si", "Si", "Pd", "Pd", "Pd", "Pd", "Pd", "Pd", "Pd", "Pd", "Pd", "V", "V", "V", "V", "Pd", "Pd", "Pd", "Pd", "Pd", "Pd", "Pd", "Pd", "V", "V", "V", "V", "Pd", "Pd", "Pd", "Pd", "Pd", "Pd", "Pd", "Pd"], "cartesian_positions_angstrom": [[-0.898, 4.738, -14.588], [0.877, 1.585, -14.558], [-3.314, 3.409, -14.522], [3.166, 2.902, -14.524], [-1.155, 2.39, -12.95], [-5.799, 5.133, -12.77], [1.165, 3.678, -12.933], [2.524, 1.325, -12.532], [-1.299, 5.207, -12.318], [-3.443, 3.696, -12.102], [1.566, 2.672, -10.531], [-1.526, 2.676, -10.475], [-6.145, 5.333, -10.427], [-3.085, 5.36, -10.333], [0.002, 5.31, -10.28], [3.076, 3.563, -9.829], [1.523, 0.916, -9.768], [0.02, 3.523, -9.795], [-1.537, 6.229, -9.724], [-3.054, 3.554, -9.722], [3.07, 3.555, -7.909], [1.53, 0.9, -7.869], [0.006, 3.536, -7.883], [-3.068, 3.554, -7.842], [-1.537, 6.222, -7.835], [3.069, 1.787, -7.258], [1.538, 4.434, -7.262], [-0.011, 1.772, -7.258], [-4.609, 4.448, -7.247], [-1.526, 4.437, -7.25], [-0.004, 1.776, -5.355], [-4.612, 4.446, -5.347], [-3.079, 7.111, -5.354], [1.539, 4.438, -5.356], [-1.533, 4.439, -5.348], [1.538, 0.893, -4.722], [-3.075, 3.552, -4.724], [-1.539, 6.218, -4.725], [3.075, 3.555, -4.721], [0.002, 3.551, -4.723], [1.538, 0.888, -2.832], [-3.076, 3.552, -2.832], [-1.538, 6.215, -2.832], [3.076, 3.552, -2.832], [0.0, 3.552, -2.832], [-3.076, 5.327, -2.209], [-1.538, 2.664, -2.209], [0.0, 5.327, -2.209], [0.0, 0.0, -2.209], [1.538, 2.664, -2.209], [-3.076, 5.327, -0.315], [-1.538, 2.664, -0.315], [0.0, 5.327, -0.315], [0.0, 0.0, -0.315], [1.538, 2.664, -0.315], [1.538, 0.888, 0.315], [-3.076, 3.552, 0.315], [-1.538, 6.215, 0.315], [3.076, 3.552, 0.315], [0.0, 3.552, 0.315], [1.538, 0.888, 2.203], [-3.076, 3.552, 2.203], [-1.538, 6.215, 2.203], [3.076, 3.552, 2.203], [0.0, 3.552, 2.203], [0.0, 1.776, 2.826], [-4.614, 4.44, 2.826], [-3.076, 7.103, 2.826], [1.538, 4.44, 2.826], [-1.538, 4.44, 2.826], [-0.005, 1.778, 4.721], [-4.616, 4.439, 4.708], [-3.072, 7.105, 4.719], [1.538, 4.434, 4.721], [-1.534, 4.441, 4.719], [1.536, 0.89, 5.331], [-3.075, 3.549, 5.331], [-1.534, 6.216, 5.364], [3.075, 3.55, 5.378], [-0.001, 3.551, 5.378], [-3.081, 3.548, 7.199], [1.534, 0.882, 7.199], [-1.536, 6.214, 7.258], [3.075, 3.546, 7.276], [-0.003, 3.55, 7.277], [-3.086, 5.319, 7.815], [-6.138, 5.326, 7.875], [0.008, 5.335, 7.875], [1.535, 2.643, 7.884], [-1.555, 2.667, 7.884], [-3.268, 5.21, 9.688], [1.494, 2.323, 9.749], [-1.852, 2.795, 9.749], [0.292, 5.494, 9.756], [-5.864, 5.495, 9.757], [-2.82, 7.077, 11.045], [-1.427, 4.672, 11.047], [1.536, 4.059, 11.294], [-0.33, 1.963, 11.297], [-4.587, 4.455, 11.653], [-2.448, 3.408, 13.264], [1.728, 1.502, 13.262], [-0.16, 4.772, 13.371], [4.055, 2.797, 13.369], [-4.586, 4.454, 14.554], [1.94, 3.775, 14.641], [-0.373, 2.451, 14.64], [-2.3, 5.772, 14.647], [-0.178, 4.789, 15.998], [4.061, 2.775, 15.992], [-2.486, 3.456, 15.949], [1.752, 1.444, 15.942], [-4.595, 4.456, 17.383], [-0.364, 2.446, 17.364], [-2.293, 5.784, 17.378], [1.946, 3.775, 17.367], [1.743, 1.452, 18.709], [-0.179, 4.78, 18.687], [4.053, 2.777, 18.719], [-2.486, 3.444, 18.682], [-4.569, 4.395, 20.055], [-0.399, 2.499, 20.029], [-2.262, 5.724, 20.058], [1.907, 3.834, 20.037], [1.751, 1.453, 21.433], [-0.178, 4.78, 21.675], [4.044, 2.783, 21.46], [-2.478, 3.441, 21.688]]}, "structure_relaxed_in_r2scan": {"lattice_angstrom": [[4.614, 2.664, 0.0], [-6.152, 5.327, 0.0], [0.676, -2.452, 37.231]], "species": ["V", "V", "V", "V", "Pd", "Pd", "Pd", "Pd", "Pd", "Pd", "Si", "Si", "Si", "Si", "Si", "C", "C", "C", "C", "C", "Si", "Si", "Si", "Si", "Si", "C", "C", "C", "C", "C", "Si", "Si", "Si", "Si", "Si", "C", "C", "C", "C", "C", "Si", "Si", "Si", "Si", "Si", "C", "C", "C", "C", "C", "Si", "Si", "Si", "Si", "Si", "C", "C", "C", "C", "C", "Si", "Si", "Si", "Si", "Si", "C", "C", "C", "C", "C", "Si", "Si", "Si", "Si", "Si", "C", "C", "C", "C", "C", "Si", "Si", "Si", "Si", "Si", "C", "C", "C", "C", "C", "Si", "Si", "Si", "Si", "Si", "Pd", "Pd", "Pd", "Pd", "Pd", "Pd", "Pd", "Pd", "Pd", "V", "V", "V", "V", "Pd", "Pd", "Pd", "Pd", "Pd", "Pd", "Pd", "Pd", "V", "V", "V", "V", "Pd", "Pd", "Pd", "Pd", "Pd", "Pd", "Pd", "Pd"], "cartesian_positions_angstrom": [[-0.934, 4.852, -14.539], [0.838, 1.626, -14.573], [-3.349, 3.504, -14.477], [3.14, 2.965, -14.522], [-1.155, 2.41, -12.955], [-5.79, 5.117, -12.828], [1.167, 3.681, -12.935], [2.516, 1.335, -12.569], [-1.296, 5.186, -12.251], [-3.44, 3.685, -12.109], [1.574, 2.67, -10.55], [-1.512, 2.661, -10.494], [-6.136, 5.319, -10.475], [-3.093, 5.354, -10.334], [0.015, 5.286, -10.274], [3.091, 3.549, -9.823], [1.521, 0.908, -9.769], [0.029, 3.509, -9.77], [-1.532, 6.217, -9.73], [-3.049, 3.544, -9.725], [3.078, 3.548, -7.92], [1.531, 0.895, -7.88], [0.011, 3.526, -7.881], [-3.068, 3.547, -7.849], [-1.538, 6.212, -7.846], [3.072, 1.778, -7.252], [1.543, 4.428, -7.254], [-0.007, 1.764, -7.245], [-4.609, 4.442, -7.244], [-1.526, 4.43, -7.242], [-0.003, 1.77, -5.355], [-4.612, 4.44, -5.351], [-3.078, 7.105, -5.357], [1.542, 4.432, -5.358], [-1.533, 4.435, -5.35], [1.539, 0.887, -4.72], [-3.074, 3.547, -4.722], [-1.538, 6.214, -4.722], [3.076, 3.549, -4.718], [0.003, 3.548, -4.72], [1.538, 0.888, -2.832], [-3.076, 3.552, -2.832], [-1.538, 6.215, -2.832], [3.076, 3.552, -2.832], [0.0, 3.552, -2.832], [-3.076, 5.327, -2.209], [-1.538, 2.664, -2.209], [0.0, 5.327, -2.209], [0.0, 0.0, -2.209], [1.538, 2.664, -2.209], [-3.076, 5.327, -0.315], [-1.538, 2.664, -0.315], [0.0, 5.327, -0.315], [0.0, 0.0, -0.315], [1.538, 2.664, -0.315], [1.538, 0.888, 0.315], [-3.076, 3.552, 0.315], [-1.538, 6.215, 0.315], [3.076, 3.552, 0.315], [0.0, 3.552, 0.315], [1.538, 0.888, 2.203], [-3.076, 3.552, 2.203], [-1.538, 6.215, 2.203], [3.076, 3.552, 2.203], [0.0, 3.552, 2.203], [0.0, 1.776, 2.826], [-4.614, 4.44, 2.826], [-3.076, 7.103, 2.826], [1.538, 4.44, 2.826], [-1.538, 4.44, 2.826], [-0.009, 1.778, 4.726], [-4.62, 4.436, 4.715], [-3.075, 7.106, 4.726], [1.534, 4.431, 4.726], [-1.537, 4.441, 4.726], [1.532, 0.888, 5.327], [-3.079, 3.547, 5.326], [-1.539, 6.216, 5.366], [3.072, 3.55, 5.375], [-0.005, 3.55, 5.374], [-3.084, 3.549, 7.198], [1.532, 0.882, 7.198], [-1.544, 6.212, 7.271], [3.068, 3.547, 7.284], [-0.009, 3.548, 7.283], [-3.097, 5.315, 7.812], [-6.14, 5.331, 7.876], [0.008, 5.336, 7.876], [1.529, 2.639, 7.882], [-1.563, 2.67, 7.883], [-3.282, 5.196, 9.686], [1.501, 2.324, 9.744], [-1.854, 2.815, 9.748], [0.293, 5.483, 9.756], [-5.876, 5.506, 9.758], [-2.818, 7.075, 11.044], [-1.431, 4.698, 11.054], [1.542, 4.068, 11.286], [-0.321, 1.974, 11.291], [-4.586, 4.456, 11.659], [-2.433, 3.378, 13.234], [1.71, 1.522, 13.23], [-0.145, 4.76, 13.352], [4.048, 2.813, 13.347], [-4.56, 4.474, 14.5], [1.948, 3.781, 14.645], [-0.358, 2.453, 14.628], [-2.276, 5.779, 14.642], [-0.174, 4.798, 15.986], [4.07, 2.773, 15.976], [-2.477, 3.464, 15.933], [1.767, 1.442, 15.923], [-4.588, 4.459, 17.382], [-0.355, 2.449, 17.361], [-2.289, 5.786, 17.382], [1.953, 3.779, 17.365], [1.75, 1.458, 18.706], [-0.172, 4.785, 18.674], [4.061, 2.781, 18.711], [-2.469, 3.452, 18.672], [-4.562, 4.4, 20.062], [-0.39, 2.498, 20.043], [-2.255, 5.733, 20.065], [1.914, 3.833, 20.046], [1.757, 1.45, 21.456], [-0.169, 4.777, 21.631], [4.045, 2.804, 21.464], [-2.468, 3.441, 21.67]]}}, {"contact_face": "(110)", "contact_strains_percent": [1.1, -1.5], "area_angstrom2": 57.4, "formula": "C56Pd34Si65V15", "electron_barrier_eV": 0.98, "hole_barrier_eV": 2.15, "interface_energy_J_per_m2": 1.22, "rough_electron_barrier_at_the_opposite_face_eV": 1.58, "k_mesh": [4, 4, 1], "largest_force_eV_per_angstrom": 0.061, "relaxation_settled": true, "thickest_mixed_layer_angstrom": 0.3, "contact_atoms": 49, "contact_atoms_over_3.6_angstrom_from_the_semiconductors": 30, "structure_from_the_learned_potential": {"lattice_angstrom": [[6.152, 5.327, 0.0], [-7.689, 2.664, 0.0], [1.982, -0.967, 35.154]], "species": ["V", "V", "Pd", "V", "Pd", "Pd", "Pd", "Pd", "Pd", "Si", "Si", "Pd", "Pd", "Pd", "Pd", "V", "Pd", "Si", "Si", "Si", "Si", "Si", "Si", "Si", "C", "C", "C", "C", "C", "C", "C", "Si", "Si", "Si", "Si", "Si", "Si", "Si", "C", "C", "C", "C", "C", "C", "C", "Si", "Si", "Si", "Si", "Si", "Si", "Si", "C", "C", "C", "C", "C", "C", "C", "Si", "Si", "Si", "Si", "Si", "Si", "Si", "C", "C", "C", "C", "C", "C", "C", "Si", "Si", "Si", "Si", "Si", "Si", "Si", "C", "C", "C", "C", "C", "C", "C", "Si", "Si", "Si", "Si", "Si", "Si", "Si", "C", "C", "C", "C", "C", "C", "C", "Si", "Si", "Si", "Si", "Si", "Si", "Si", "C", "C", "C", "C", "C", "C", "C", "Si", "Si", "Si", "Si", "Si", "Si", "Si", "C", "C", "C", "C", "C", "C", "C", "Si", "Si", "Si", "Si", "Si", "Si", "Si", "Pd", "Pd", "Pd", "Pd", "Pd", "V", "V", "Pd", "Pd", "Pd", "Pd", "Pd", "Pd", "V", "V", "V", "V", "V", "V", "Pd", "Pd", "Pd", "Pd", "Pd", "Pd", "V", "V", "V", "Pd", "Pd", "Pd", "Pd", "Pd", "Pd"], "cartesian_positions_angstrom": [[-3.218, 6.354, -14.946], [1.331, 7.239, -14.958], [-5.389, 4.574, -14.865], [-0.269, 2.823, -14.876], [3.842, 6.401, -14.753], [-7.393, 2.815, -14.821], [1.914, 4.582, -14.832], [-0.727, 5.492, -14.883], [-2.797, 3.721, -14.88], [3.594, 4.927, -12.803], [1.28, 2.909, -12.782], [-5.56, 2.848, -12.645], [-3.849, 4.964, -12.67], [-0.731, 1.419, -12.501], [0.827, 5.4, -12.563], [-1.221, 3.903, -12.934], [-1.759, 6.629, -12.473], [-1.496, 2.647, -10.438], [0.008, 5.326, -10.38], [1.536, 2.684, -10.392], [-7.693, 2.689, -10.418], [-4.642, 2.671, -10.444], [3.073, 5.314, -10.419], [-3.083, 5.326, -10.435], [0.003, 3.559, -9.728], [-1.55, 0.877, -9.756], [-3.072, 3.531, -9.825], [-1.533, 6.214, -9.78], [3.078, 3.552, -9.762], [-6.16, 3.569, -9.768], [1.552, 6.231, -9.77], [-0.003, 3.554, -7.857], [-1.54, 0.89, -7.866], [-3.074, 3.548, -7.902], [3.076, 3.555, -7.869], [-1.545, 6.221, -7.877], [-6.151, 3.554, -7.873], [1.545, 6.22, -7.871], [-0.001, 1.776, -7.25], [-1.547, 4.445, -7.258], [1.538, 4.443, -7.249], [4.612, 4.442, -7.25], [-4.61, 4.438, -7.264], [-3.074, 1.782, -7.252], [-0.004, 7.103, -7.261], [0.0, 1.776, -5.353], [1.538, 4.442, -5.354], [-4.607, 4.438, -5.362], [4.614, 4.441, -5.353], [-3.079, 1.781, -5.356], [-1.543, 4.443, -5.354], [0.0, 7.106, -5.357], [-6.149, 3.556, -4.726], [3.076, 3.55, -4.724], [-3.074, 3.552, -4.72], [-1.537, 6.217, -4.724], [-1.541, 0.891, -4.723], [-0.004, 3.552, -4.726], [1.536, 6.217, -4.722], [-6.152, 3.552, -2.832], [3.076, 3.552, -2.832], [-3.076, 3.552, -2.832], [-1.538, 6.215, -2.832], [-1.538, 0.888, -2.832], [0.0, 3.552, -2.832], [1.538, 6.215, -2.832], [-4.614, 2.664, -2.209], [-3.076, 5.327, -2.209], [-1.538, 2.664, -2.209], [0.0, 5.327, -2.209], [0.0, 0.0, -2.209], [1.538, 2.664, -2.209], [3.076, 5.327, -2.209], [-4.614, 2.664, -0.315], [-3.076, 5.327, -0.315], [-1.538, 2.664, -0.315], [0.0, 5.327, -0.315], [0.0, 0.0, -0.315], [1.538, 2.664, -0.315], [3.076, 5.327, -0.315], [-6.152, 3.552, 0.315], [3.076, 3.552, 0.315], [-3.076, 3.552, 0.315], [-1.538, 6.215, 0.315], [-1.538, 0.888, 0.315], [0.0, 3.552, 0.315], [1.538, 6.215, 0.315], [-6.152, 3.552, 2.203], [3.076, 3.552, 2.203], [-3.076, 3.552, 2.203], [-1.538, 6.215, 2.203], [-1.538, 0.888, 2.203], [0.0, 3.552, 2.203], [1.538, 6.215, 2.203], [0.0, 1.776, 2.826], [1.538, 4.44, 2.826], [-4.614, 4.44, 2.826], [4.614, 4.44, 2.826], [-3.076, 1.776, 2.826], [-1.538, 4.44, 2.826], [0.0, 7.103, 2.826], [0.004, 1.773, 4.712], [1.541, 4.442, 4.712], [-4.614, 4.436, 4.715], [4.613, 4.441, 4.712], [-3.079, 1.777, 4.72], [-1.546, 4.44, 4.715], [0.001, 7.098, 4.715], [-6.15, 3.541, 5.357], [3.075, 3.55, 5.346], [-3.081, 3.552, 5.373], [-1.54, 6.215, 5.358], [-1.536, 0.891, 5.353], [-0.001, 3.555, 5.336], [1.537, 6.213, 5.37], [0.003, 3.555, 7.204], [3.076, 3.55, 7.22], [-6.156, 3.531, 7.237], [-1.538, 0.889, 7.235], [-1.549, 6.216, 7.242], [1.546, 6.208, 7.262], [-3.075, 3.558, 7.266], [1.532, 2.646, 7.822], [3.086, 5.32, 7.878], [-3.087, 5.338, 7.879], [-0.005, 5.327, 7.875], [-0.008, -0.0, 7.873], [-1.521, 2.674, 7.865], [-4.612, 2.657, 7.9], [1.491, 2.591, 9.677], [-3.208, 5.58, 9.757], [3.302, 5.151, 9.758], [-0.024, 5.205, 9.754], [-1.318, 2.83, 9.722], [5.952, 5.262, 9.76], [-4.585, 2.631, 9.782], [-3.018, 3.678, 11.107], [1.651, 6.055, 11.182], [-6.211, 3.422, 11.232], [-1.464, 6.168, 11.347], [-1.568, 1.132, 11.326], [2.744, 3.458, 11.462], [0.212, 3.532, 11.44], [-3.696, 6.155, 13.622], [-1.753, 7.969, 13.552], [0.782, 7.102, 13.564], [1.363, 4.419, 13.596], [-0.751, 2.641, 13.601], [-3.322, 3.5, 13.713], [-5.846, 4.458, 13.723], [-1.204, 5.242, 13.776], [3.323, 6.194, 13.724], [-3.847, 2.074, 15.843], [-2.278, 6.566, 15.942], [0.788, 2.982, 15.849], [0.268, 5.636, 15.842], [-4.359, 4.732, 15.89], [-1.29, 1.17, 15.832], [-1.74, 3.879, 15.882], [-6.38, 2.998, 15.828], [2.873, 4.75, 15.849], [-4.879, 3.277, 18.067], [4.384, 5.047, 18.057], [-0.224, 4.168, 18.049], [-0.775, 6.843, 18.1], [2.311, 3.266, 18.094], [-2.346, 2.381, 18.067], [-2.768, 5.083, 18.092], [0.268, 1.521, 18.066], [1.822, 5.977, 18.077]]}, "structure_relaxed_in_r2scan": {"lattice_angstrom": [[6.152, 5.327, 0.0], [-7.689, 2.664, 0.0], [2.108, -0.98, 35.085]], "species": ["V", "V", "Pd", "V", "Pd", "Pd", "Pd", "Pd", "Pd", "Si", "Si", "Pd", "Pd", "Pd", "Pd", "V", "Pd", "Si", "Si", "Si", "Si", "Si", "Si", "Si", "C", "C", "C", "C", "C", "C", "C", "Si", "Si", "Si", "Si", "Si", "Si", "Si", "C", "C", "C", "C", "C", "C", "C", "Si", "Si", "Si", "Si", "Si", "Si", "Si", "C", "C", "C", "C", "C", "C", "C", "Si", "Si", "Si", "Si", "Si", "Si", "Si", "C", "C", "C", "C", "C", "C", "C", "Si", "Si", "Si", "Si", "Si", "Si", "Si", "C", "C", "C", "C", "C", "C", "C", "Si", "Si", "Si", "Si", "Si", "Si", "Si", "C", "C", "C", "C", "C", "C", "C", "Si", "Si", "Si", "Si", "Si", "Si", "Si", "C", "C", "C", "C", "C", "C", "C", "Si", "Si", "Si", "Si", "Si", "Si", "Si", "C", "C", "C", "C", "C", "C", "C", "Si", "Si", "Si", "Si", "Si", "Si", "Si", "Pd", "Pd", "Pd", "Pd", "Pd", "V", "V", "Pd", "Pd", "Pd", "Pd", "Pd", "Pd", "V", "V", "V", "V", "V", "V", "Pd", "Pd", "Pd", "Pd", "Pd", "Pd", "V", "V", "V", "Pd", "Pd", "Pd", "Pd", "Pd", "Pd"], "cartesian_positions_angstrom": [[-3.274, 6.345, -14.905], [1.292, 7.223, -14.922], [-5.464, 4.564, -14.833], [-0.325, 2.824, -14.804], [3.817, 6.422, -14.685], [-7.439, 2.789, -14.83], [1.889, 4.587, -14.793], [-0.798, 5.454, -14.86], [-2.887, 3.725, -14.831], [3.545, 4.973, -12.776], [1.284, 2.937, -12.779], [-5.614, 2.817, -12.674], [-3.95, 4.994, -12.628], [-0.652, 1.393, -12.525], [0.692, 5.371, -12.574], [-1.283, 3.809, -12.934], [-1.844, 6.612, -12.492], [-1.481, 2.633, -10.435], [0.022, 5.316, -10.362], [1.546, 2.681, -10.381], [-7.68, 2.684, -10.43], [-4.641, 2.662, -10.478], [3.091, 5.323, -10.394], [-3.062, 5.341, -10.425], [0.011, 3.55, -9.72], [-1.534, 0.873, -9.739], [-3.064, 3.536, -9.85], [-1.521, 6.215, -9.762], [3.089, 3.559, -9.753], [-6.146, 3.566, -9.763], [1.563, 6.23, -9.764], [0.006, 3.551, -7.854], [-1.528, 0.888, -7.862], [-3.068, 3.549, -7.91], [3.084, 3.558, -7.867], [-1.532, 6.22, -7.867], [-6.145, 3.555, -7.876], [1.554, 6.223, -7.874], [0.008, 1.774, -7.235], [-1.539, 4.44, -7.254], [1.546, 4.446, -7.241], [4.622, 4.44, -7.238], [-4.601, 4.439, -7.261], [-3.065, 1.785, -7.25], [0.01, 7.105, -7.251], [0.005, 1.776, -5.349], [1.544, 4.443, -5.352], [-4.606, 4.438, -5.36], [4.618, 4.44, -5.349], [-3.07, 1.781, -5.355], [-1.538, 4.44, -5.356], [0.005, 7.104, -5.355], [-6.146, 3.552, -4.72], [3.079, 3.55, -4.72], [-3.072, 3.553, -4.718], [-1.533, 6.216, -4.719], [-1.535, 0.889, -4.717], [0.003, 3.554, -4.72], [1.543, 6.218, -4.719], [-6.152, 3.552, -2.832], [3.076, 3.552, -2.832], [-3.076, 3.552, -2.832], [-1.538, 6.215, -2.832], [-1.538, 0.888, -2.832], [0.0, 3.552, -2.832], [1.538, 6.215, -2.832], [-4.614, 2.664, -2.209], [-3.076, 5.327, -2.209], [-1.538, 2.664, -2.209], [0.0, 5.327, -2.209], [0.0, 0.0, -2.209], [1.538, 2.664, -2.209], [3.076, 5.327, -2.209], [-4.614, 2.664, -0.315], [-3.076, 5.327, -0.315], [-1.538, 2.664, -0.315], [0.0, 5.327, -0.315], [0.0, 0.0, -0.315], [1.538, 2.664, -0.315], [3.076, 5.327, -0.315], [-6.152, 3.552, 0.315], [3.076, 3.552, 0.315], [-3.076, 3.552, 0.315], [-1.538, 6.215, 0.315], [-1.538, 0.888, 0.315], [0.0, 3.552, 0.315], [1.538, 6.215, 0.315], [-6.152, 3.552, 2.203], [3.076, 3.552, 2.203], [-3.076, 3.552, 2.203], [-1.538, 6.215, 2.203], [-1.538, 0.888, 2.203], [0.0, 3.552, 2.203], [1.538, 6.215, 2.203], [0.0, 1.776, 2.826], [1.538, 4.44, 2.826], [-4.614, 4.44, 2.826], [4.614, 4.44, 2.826], [-3.076, 1.776, 2.826], [-1.538, 4.44, 2.826], [0.0, 7.103, 2.826], [-0.004, 1.776, 4.716], [1.534, 4.446, 4.715], [-4.618, 4.437, 4.72], [4.61, 4.442, 4.717], [-3.082, 1.781, 4.724], [-1.547, 4.441, 4.718], [-0.002, 7.1, 4.72], [-6.158, 3.546, 5.349], [3.068, 3.553, 5.345], [-3.082, 3.555, 5.37], [-1.544, 6.215, 5.354], [-1.544, 0.893, 5.354], [-0.005, 3.558, 5.34], [1.535, 6.216, 5.37], [-0.008, 3.557, 7.214], [3.063, 3.55, 7.223], [-6.165, 3.535, 7.232], [-1.544, 0.891, 7.239], [-1.555, 6.218, 7.24], [1.534, 6.215, 7.269], [-3.086, 3.561, 7.27], [1.517, 2.646, 7.823], [3.078, 5.32, 7.877], [-3.096, 5.343, 7.87], [-0.015, 5.33, 7.877], [-0.018, -0.002, 7.864], [-1.532, 2.674, 7.865], [-4.626, 2.667, 7.888], [1.425, 2.578, 9.684], [-3.245, 5.533, 9.748], [3.277, 5.17, 9.756], [-0.055, 5.281, 9.766], [-1.33, 2.806, 9.727], [6.026, 5.253, 9.755], [-4.652, 2.619, 9.771], [-3.05, 3.639, 11.102], [1.656, 6.057, 11.21], [-6.21, 3.482, 11.26], [-1.571, 6.152, 11.333], [-1.558, 1.089, 11.296], [2.708, 3.476, 11.452], [0.181, 3.594, 11.458], [-3.69, 6.132, 13.557], [-1.75, 7.976, 13.546], [0.79, 7.119, 13.546], [1.4, 4.45, 13.592], [-0.718, 2.654, 13.594], [-3.286, 3.489, 13.715], [-5.841, 4.454, 13.713], [-1.192, 5.265, 13.748], [3.364, 6.196, 13.73], [-3.815, 2.043, 15.801], [-2.248, 6.555, 15.878], [0.829, 2.977, 15.844], [0.309, 5.619, 15.829], [-4.328, 4.711, 15.859], [-1.257, 1.166, 15.831], [-1.697, 3.868, 15.849], [-6.359, 2.98, 15.8], [2.92, 4.712, 15.82], [-4.82, 3.257, 18.007], [4.451, 5.021, 18.034], [-0.16, 4.142, 18.0], [-0.718, 6.824, 18.069], [2.386, 3.236, 18.082], [-2.291, 2.361, 18.048], [-2.706, 5.06, 18.042], [0.325, 1.504, 18.058], [1.877, 5.938, 18.031]]}}, {"contact_face": "(013)", "contact_strains_percent": [0.6, -0.2], "area_angstrom2": 57.4, "formula": "C56Pd35Si64V17", "electron_barrier_eV": 1.62, "hole_barrier_eV": 1.51, "interface_energy_J_per_m2": 1.26, "rough_electron_barrier_at_the_opposite_face_eV": 1.71, "k_mesh": [4, 4, 1], "largest_force_eV_per_angstrom": 0.115, "relaxation_settled": true, "thickest_mixed_layer_angstrom": 2.3, "contact_atoms": 52, "contact_atoms_over_3.6_angstrom_from_the_semiconductors": 29, "structure_from_the_learned_potential": {"lattice_angstrom": [[6.152, 5.327, 0.0], [-7.689, 2.664, 0.0], [-1.877, 3.054, 35.465]], "species": ["V", "V", "V", "Pd", "Pd", "Pd", "Pd", "Pd", "Pd", "Si", "V", "Pd", "Pd", "V", "Pd", "V", "Pd", "Pd", "Si", "Si", "Si", "Si", "Si", "Si", "Si", "C", "C", "C", "C", "C", "C", "C", "Si", "Si", "Si", "Si", "Si", "Si", "Si", "C", "C", "C", "C", "C", "C", "C", "Si", "Si", "Si", "Si", "Si", "Si", "Si", "C", "C", "C", "C", "C", "C", "C", "Si", "Si", "Si", "Si", "Si", "Si", "Si", "C", "C", "C", "C", "C", "C", "C", "Si", "Si", "Si", "Si", "Si", "Si", "Si", "C", "C", "C", "C", "C", "C", "C", "Si", "Si", "Si", "Si", "Si", "Si", "Si", "C", "C", "C", "C", "C", "C", "C", "Si", "Si", "Si", "Si", "Si", "Si", "Si", "C", "C", "C", "C", "C", "C", "C", "Si", "Si", "Si", "Si", "Si", "Si", "Si", "C", "C", "C", "C", "C", "C", "C", "Si", "Si", "Si", "Si", "Si", "Si", "Pd", "Pd", "Pd", "Pd", "Pd", "V", "V", "Pd", "Si", "Pd", "Pd", "Pd", "Pd", "Pd", "V", "V", "Pd", "V", "Pd", "Pd", "Pd", "V", "V", "V", "Pd", "Pd", "Pd", "Pd", "Pd", "Pd", "V", "V", "V", "Pd", "Pd", "Pd"], "cartesian_positions_angstrom": [[-4.626, 4.478, -14.996], [-2.124, 3.65, -15.004], [0.427, 2.697, -14.937], [-4.134, 1.814, -15.003], [-1.588, 0.97, -14.964], [-2.594, 6.282, -14.935], [2.48, 4.422, -14.913], [-6.68, 2.737, -14.935], [-0.063, 5.325, -14.79], [-2.595, 2.164, -12.91], [3.864, 4.843, -12.841], [-3.164, 4.906, -12.728], [1.917, 2.987, -12.706], [-1.099, 6.484, -12.701], [-5.071, 2.864, -12.666], [1.631, 5.677, -12.667], [-0.138, 1.028, -12.623], [-0.699, 3.785, -12.558], [-0.001, 5.307, -10.465], [-3.099, 5.335, -10.412], [-0.004, 0.062, -10.421], [3.094, 5.289, -10.412], [-1.542, 2.666, -10.404], [-4.639, 2.678, -10.391], [1.548, 2.666, -10.377], [-1.531, 6.236, -9.844], [1.543, 6.203, -9.823], [-3.084, 3.553, -9.769], [-0.004, 3.549, -9.756], [-1.553, 0.901, -9.753], [-6.157, 3.567, -9.724], [3.078, 3.542, -9.712], [-1.531, 6.226, -7.91], [1.541, 6.208, -7.898], [-3.079, 3.554, -7.875], [-1.542, 0.895, -7.867], [-0.003, 3.553, -7.862], [-6.152, 3.559, -7.852], [3.08, 3.549, -7.847], [0.005, 7.098, -7.268], [-1.541, 4.452, -7.267], [4.625, 4.443, -7.258], [-3.084, 1.776, -7.257], [1.537, 4.443, -7.251], [-0.006, 1.782, -7.241], [-4.612, 4.438, -7.235], [-0.002, 1.779, -5.349], [1.538, 4.444, -5.354], [-4.611, 4.439, -5.346], [4.62, 4.441, -5.357], [-3.079, 1.776, -5.357], [-1.539, 4.446, -5.361], [0.001, 7.101, -5.362], [-6.152, 3.55, -4.723], [3.078, 3.554, -4.723], [-3.072, 3.552, -4.723], [-1.536, 6.217, -4.724], [-1.54, 0.888, -4.723], [-0.001, 3.556, -4.724], [1.537, 6.218, -4.722], [-6.152, 3.552, -2.832], [3.076, 3.552, -2.832], [-3.076, 3.552, -2.832], [-1.538, 6.215, -2.832], [-1.538, 0.888, -2.832], [0.0, 3.552, -2.832], [1.538, 6.215, -2.832], [-4.614, 2.664, -2.209], [-3.076, 5.327, -2.209], [-1.538, 2.664, -2.209], [0.0, 5.327, -2.209], [0.0, 0.0, -2.209], [1.538, 2.664, -2.209], [3.076, 5.327, -2.209], [-4.614, 2.664, -0.315], [-3.076, 5.327, -0.315], [-1.538, 2.664, -0.315], [0.0, 5.327, -0.315], [0.0, 0.0, -0.315], [1.538, 2.664, -0.315], [3.076, 5.327, -0.315], [-6.152, 3.552, 0.315], [3.076, 3.552, 0.315], [-3.076, 3.552, 0.315], [-1.538, 6.215, 0.315], [-1.538, 0.888, 0.315], [0.0, 3.552, 0.315], [1.538, 6.215, 0.315], [-6.152, 3.552, 2.203], [3.076, 3.552, 2.203], [-3.076, 3.552, 2.203], [-1.538, 6.215, 2.203], [-1.538, 0.888, 2.203], [0.0, 3.552, 2.203], [1.538, 6.215, 2.203], [0.0, 1.776, 2.826], [1.538, 4.44, 2.826], [-4.614, 4.44, 2.826], [4.614, 4.44, 2.826], [-3.076, 1.776, 2.826], [-1.538, 4.44, 2.826], [0.0, 7.103, 2.826], [0.005, 1.776, 4.721], [1.533, 4.44, 4.716], [-4.606, 4.432, 4.723], [4.62, 4.432, 4.717], [-3.074, 1.781, 4.72], [-1.545, 4.439, 4.732], [-0.005, 7.104, 4.717], [-6.148, 3.549, 5.368], [3.069, 3.55, 5.318], [-3.074, 3.541, 5.388], [-1.527, 6.216, 5.363], [-1.533, 0.888, 5.344], [-0.006, 3.548, 5.369], [1.533, 6.224, 5.341], [3.106, 3.534, 7.19], [-1.541, 0.882, 7.218], [1.535, 6.223, 7.215], [-0.004, 3.542, 7.261], [-6.152, 3.549, 7.261], [-1.556, 6.191, 7.272], [-3.076, 3.578, 7.316], [-3.082, 5.34, 7.816], [3.064, 5.33, 7.786], [1.548, 2.667, 7.845], [-0.004, -0.0, 7.868], [0.023, 5.32, 7.883], [-1.536, 2.635, 7.928], [-4.626, 2.657, 7.922], [2.985, 5.136, 9.647], [1.678, 2.864, 9.715], [0.397, 5.234, 9.731], [5.952, 5.316, 9.735], [-1.492, 2.358, 9.808], [-4.69, 2.588, 9.819], [-3.269, 5.869, 9.899], [-6.203, 3.738, 11.197], [-0.844, 6.457, 11.34], [-0.153, 3.56, 11.342], [-3.001, 3.189, 11.419], [4.378, 5.858, 11.474], [1.847, 6.207, 11.55], [2.563, 3.613, 11.829], [-2.844, 5.502, 12.182], [-5.4, 2.44, 13.593], [-0.23, 0.797, 13.58], [-2.886, 1.548, 13.701], [1.154, 4.939, 13.789], [-1.313, 5.954, 14.022], [-1.024, 3.317, 13.903], [1.739, 2.377, 13.951], [3.852, 4.243, 14.046], [-3.439, 4.119, 14.065], [-1.888, 4.4, 16.125], [-4.475, 5.294, 16.109], [0.645, 3.482, 16.037], [2.646, 5.277, 16.094], [0.23, 6.124, 16.118], [-2.387, 7.035, 16.178], [-6.521, 3.411, 16.036], [-1.394, 1.638, 16.033], [-3.959, 2.548, 16.09], [-0.881, 7.336, 18.293], [4.258, 5.552, 18.274], [1.693, 6.438, 18.283], [-2.397, 2.849, 18.281], [-4.991, 3.734, 18.26], [0.117, 1.968, 18.28], [2.168, 3.733, 18.324], [-0.373, 4.629, 18.359], [-2.941, 5.514, 18.356]]}, "structure_relaxed_in_r2scan": {"lattice_angstrom": [[6.152, 5.327, 0.0], [-7.689, 2.664, 0.0], [-1.84, 3.076, 35.472]], "species": ["V", "V", "V", "Pd", "Pd", "Pd", "Pd", "Pd", "Pd", "Si", "V", "Pd", "Pd", "V", "Pd", "V", "Pd", "Pd", "Si", "Si", "Si", "Si", "Si", "Si", "Si", "C", "C", "C", "C", "C", "C", "C", "Si", "Si", "Si", "Si", "Si", "Si", "Si", "C", "C", "C", "C", "C", "C", "C", "Si", "Si", "Si", "Si", "Si", "Si", "Si", "C", "C", "C", "C", "C", "C", "C", "Si", "Si", "Si", "Si", "Si", "Si", "Si", "C", "C", "C", "C", "C", "C", "C", "Si", "Si", "Si", "Si", "Si", "Si", "Si", "C", "C", "C", "C", "C", "C", "C", "Si", "Si", "Si", "Si", "Si", "Si", "Si", "C", "C", "C", "C", "C", "C", "C", "Si", "Si", "Si", "Si", "Si", "Si", "Si", "C", "C", "C", "C", "C", "C", "C", "Si", "Si", "Si", "Si", "Si", "Si", "Si", "C", "C", "C", "C", "C", "C", "C", "Si", "Si", "Si", "Si", "Si", "Si", "Pd", "Pd", "Pd", "Pd", "Pd", "V", "V", "Pd", "Si", "Pd", "Pd", "Pd", "Pd", "Pd", "V", "V", "Pd", "V", "Pd", "Pd", "Pd", "V", "V", "V", "Pd", "Pd", "Pd", "Pd", "Pd", "Pd", "V", "V", "V", "Pd", "Pd", "Pd"], "cartesian_positions_angstrom": [[-4.691, 4.502, -14.989], [-2.164, 3.672, -15.038], [0.448, 2.67, -14.955], [-4.128, 1.827, -15.008], [-1.593, 0.971, -14.971], [-2.609, 6.282, -14.933], [2.469, 4.446, -14.917], [-6.671, 2.694, -14.957], [-0.101, 5.279, -14.769], [-2.616, 2.087, -12.95], [3.845, 4.819, -12.836], [-3.199, 4.908, -12.75], [1.866, 2.978, -12.747], [-1.11, 6.394, -12.679], [-5.057, 2.834, -12.663], [1.634, 5.642, -12.692], [-0.079, 0.941, -12.663], [-0.806, 3.657, -12.613], [0.014, 5.306, -10.466], [-3.094, 5.343, -10.428], [-0.006, 0.085, -10.43], [3.102, 5.3, -10.413], [-1.532, 2.695, -10.385], [-4.639, 2.673, -10.377], [1.558, 2.678, -10.408], [-1.528, 6.248, -9.853], [1.547, 6.208, -9.791], [-3.082, 3.559, -9.763], [0.015, 3.557, -9.74], [-1.55, 0.924, -9.745], [-6.154, 3.578, -9.725], [3.087, 3.553, -9.712], [-1.524, 6.233, -7.912], [1.546, 6.209, -7.884], [-3.078, 3.558, -7.874], [-1.538, 0.904, -7.865], [0.007, 3.558, -7.859], [-6.149, 3.568, -7.855], [3.085, 3.553, -7.852], [0.007, 7.107, -7.262], [-1.536, 4.457, -7.264], [4.63, 4.448, -7.256], [-3.079, 1.782, -7.244], [1.544, 4.445, -7.236], [-0.001, 1.785, -7.231], [-4.607, 4.444, -7.228], [-0.0, 1.781, -5.346], [1.541, 4.445, -5.348], [-4.61, 4.442, -5.346], [4.622, 4.443, -5.357], [-3.077, 1.779, -5.352], [-1.537, 4.449, -5.36], [0.002, 7.104, -5.359], [-6.151, 3.552, -4.72], [3.081, 3.556, -4.72], [-3.071, 3.555, -4.72], [-1.534, 6.219, -4.721], [-1.538, 0.89, -4.72], [-0.0, 3.558, -4.72], [1.538, 6.219, -4.719], [-6.152, 3.552, -2.832], [3.076, 3.552, -2.832], [-3.076, 3.552, -2.832], [-1.538, 6.215, -2.832], [-1.538, 0.888, -2.832], [0.0, 3.552, -2.832], [1.538, 6.215, -2.832], [-4.614, 2.664, -2.209], [-3.076, 5.327, -2.209], [-1.538, 2.664, -2.209], [0.0, 5.327, -2.209], [0.0, 0.0, -2.209], [1.538, 2.664, -2.209], [3.076, 5.327, -2.209], [-4.614, 2.664, -0.315], [-3.076, 5.327, -0.315], [-1.538, 2.664, -0.315], [0.0, 5.327, -0.315], [0.0, 0.0, -0.315], [1.538, 2.664, -0.315], [3.076, 5.327, -0.315], [-6.152, 3.552, 0.315], [3.076, 3.552, 0.315], [-3.076, 3.552, 0.315], [-1.538, 6.215, 0.315], [-1.538, 0.888, 0.315], [0.0, 3.552, 0.315], [1.538, 6.215, 0.315], [-6.152, 3.552, 2.203], [3.076, 3.552, 2.203], [-3.076, 3.552, 2.203], [-1.538, 6.215, 2.203], [-1.538, 0.888, 2.203], [0.0, 3.552, 2.203], [1.538, 6.215, 2.203], [0.0, 1.776, 2.826], [1.538, 4.44, 2.826], [-4.614, 4.44, 2.826], [4.614, 4.44, 2.826], [-3.076, 1.776, 2.826], [-1.538, 4.44, 2.826], [0.0, 7.103, 2.826], [0.005, 1.77, 4.723], [1.533, 4.436, 4.717], [-4.608, 4.428, 4.725], [4.621, 4.428, 4.718], [-3.073, 1.775, 4.721], [-1.545, 4.434, 4.733], [-0.002, 7.1, 4.718], [-6.148, 3.544, 5.367], [3.07, 3.546, 5.314], [-3.075, 3.532, 5.384], [-1.523, 6.21, 5.36], [-1.533, 0.882, 5.344], [-0.008, 3.543, 5.364], [1.536, 6.218, 5.342], [3.105, 3.527, 7.187], [-1.54, 0.871, 7.221], [1.541, 6.215, 7.218], [-0.002, 3.532, 7.254], [-6.15, 3.542, 7.264], [-1.546, 6.185, 7.27], [-3.08, 3.563, 7.313], [-3.078, 5.33, 7.801], [3.069, 5.314, 7.785], [1.55, 2.663, 7.834], [-0.002, -0.01, 7.866], [0.03, 5.308, 7.875], [-1.538, 2.623, 7.93], [-4.628, 2.646, 7.93], [3.03, 5.095, 9.642], [1.695, 2.847, 9.696], [0.402, 5.194, 9.712], [5.936, 5.271, 9.722], [-1.505, 2.384, 9.811], [-4.707, 2.626, 9.828], [-3.258, 5.783, 9.902], [-6.245, 3.749, 11.178], [-0.796, 6.438, 11.296], [-0.16, 3.546, 11.33], [-2.994, 3.206, 11.449], [4.416, 5.839, 11.476], [1.853, 6.209, 11.541], [2.558, 3.619, 11.814], [-2.829, 5.597, 12.205], [-5.408, 2.475, 13.581], [-0.239, 0.843, 13.564], [-2.918, 1.56, 13.686], [1.129, 4.966, 13.757], [-1.332, 5.996, 14.029], [-1.062, 3.342, 13.876], [1.716, 2.412, 13.953], [3.839, 4.287, 14.056], [-3.489, 4.159, 14.056], [-1.901, 4.411, 16.114], [-4.483, 5.3, 16.108], [0.636, 3.512, 16.023], [2.616, 5.294, 16.102], [0.226, 6.14, 16.135], [-2.386, 7.055, 16.179], [-6.526, 3.437, 16.02], [-1.411, 1.652, 15.986], [-3.967, 2.569, 16.067], [-0.863, 7.368, 18.297], [4.27, 5.576, 18.27], [1.711, 6.474, 18.293], [-2.373, 2.866, 18.26], [-4.984, 3.766, 18.256], [0.119, 1.993, 18.254], [2.163, 3.759, 18.318], [-0.372, 4.651, 18.351], [-2.944, 5.543, 18.35]]}}], "notes_on_the_results": {"notes": ["in 1 of its 4 cells the two crystals have mixed, so the interface isn't abrupt: the barrier there is that of the mixed layer found, and not of the contact's own crystal and face, and the interface energy includes the heat of that reaction, as far as this thin cell and short search let it go", "the search could add or remove atoms at the chemical potentials given, as if from a reservoir, and the interface energy includes what that gained; had the two crystals been their only source, with pure elements left over, the same cells would give 1.77 J/m², or less if those elements reacted in turn"]}, "run_times": ["structure search with the learned potential PET-MAD, 6 runs (128 to 201 atoms): 669 to 831 s each on 16 vCPUs (AMD EPYC, Intel Xeon).", "r²SCAN relaxation in our DFT code, 4 runs (128 to 201 atoms): 172 to 465 s each on 16 vCPUs (AMD EPYC).", "r²SCAN single point in our DFT code (201 atoms): 2,586 s on 16 vCPUs (AMD EPYC).", "r²SCAN single point in our DFT code, 3 runs (128 to 172 atoms): 154 to 396 s each on 16 vCPUs (AMD EPYC)."]}